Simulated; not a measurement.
{"formula": "Ca2LaMoO6", "space_group": "P2_1/c", "property": "magnetic ground state among collinear orders", "method": {"name": "r²SCAN+U (U = 2.7 eV on Mo)", "program": "dft", "known_error": "On oxides and halides with a U in our tests, it told rightly whether a magnet has a net moment or is an antiferromagnet in 158 of 184, missed measured ordered moments by 0.3 μB on average, and gave an order to 10 of 11 that really have none. Its competing phases and elements may have used any of our builds. Put on one zero, their energies agreed within 0.13 meV per atom in nine of ten, but about one magnetic run in fifty ended in another state."}, "notes": ["The moments are spins alone, and a site's is that within a sphere whose radius is about 0.4 of its atom's shortest bond. That holds only a third to three quarters of a 4d or 5d ion's spin.", "The gap in r²SCAN+U may be too narrow, but a U on Mo or W can also open a gap in a crystal that is really a metal.", "A U can give moments to a compound with one d electron that really has none, as it does the metal SrVO₃, and VO₂, whose ions really pair."], "caution": "Some of these results are doubtful; see the notes after them.", "values": {"magnetic_order": "ferromagnetic", "kind_of_order_is_decided_in_this_method": false, "net_moment_μB_per_formula_unit": 1.0, "magnetisation_T": 0.084, "site_moments_μB": {"Mo": 0.53}, "list_of_orders": [{"order": "spins opposed in all of the Mo–Mo pairs at 5.61 Å, half at 5.81 Å and none at 5.98 Å", "energy_meV_per_magnetic_atom": -0.1}, {"order": "parallel spins", "energy_meV_per_magnetic_atom": 0}, {"order": "spins opposed in none of the Mo–Mo pairs at 5.61 Å, half at 5.81 Å and all at 5.98 Å", "energy_meV_per_magnetic_atom": 0.6}, {"order": "spins opposed in half of the Mo–Mo pairs at 5.61 Å, half at 5.81 Å and all at 5.98 Å", "energy_meV_per_magnetic_atom": 0.8}]}, "structure": {"cell": {"a": 5.608, "b": 5.982, "c": 9.962, "beta": 124.36}, "sites": [["Ca", "4e", 0.2282, 0.0523, 0.7378], ["La", "2a", 0, 0, 0], ["Mo", "2d", 0.5, 0, 0.5], ["O", "4e", 0.1694, 0.1598, 0.4568], ["O", "4e", 0.2492, 0.7198, 0.4148], ["O", "4e", 0.3999, 0.077, 0.2755]], "relaxed_in": "r²SCAN+U (U = 2.7 eV on Mo)", "starting_structure": "a calculated one from the Alexandria database"}, "ground_state": {"method": "r²SCAN+U", "program": "dft", "energy_above_hull_meV_per_atom": 85}, "notes_on_the_results": {"notes": ["By their coarse meshes of k-points, the list's energies can be several meV off.", "The magnetic order is undecided, since the lowest states are too close to rank with confidence. One of them has opposed spins and no net moment, and the values are for another.", "No state is clearly lower than this one, of those found from ten collinear starts. The list's distances and energies, per Mo, are from rougher runs with fewer k-points, on the structure relaxed from parallel spins. With the full k-points, and relaxed only where that promised a gain, the best other state lies 0.1 meV per Mo lower. That is so slight that parallel spins are shown by convention. The gap depends on the order: in r²SCAN+U and on the same k-points, another state, with opposed spins and no net moment, has a gap that is 0.37 eV wider. The list leaves out further states, from +1.2 up.", "The electrons with a U may settle in several states, and this is the lowest that a search found in this cell. A run that starts from free atoms' orbitals, with high parallel spins, ends instead in another insulating state. That lies 2 meV per atom above the lowest state that a search of the orbitals finds, with both on a starting guess that a learned potential had relaxed and DFT hadn't."]}}